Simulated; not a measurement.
{"title": "C₃H₇* → H* + C₃H₆(g), at the two atoms of one dimer (Ge–C₃H₇ and Ge–H) on Si(001)-2×1, with its top layer of Ge", "sort": "β-hydride elimination", "process": "epitaxy on Si from the vapour, or its doping, pretreatment or contamination", "equation": "C₃H₇* → H* + C₃H₆(g)", "surface": "Si(001)-2×1, with its top layer of Ge: rows of dimers, eight to a cell. It is clean but for the reacting site. The site is the two atoms of one dimer (Ge and Ge), of which the first bears C₃H₇ and the second H. In the equation, * marks a group on the surface.", "series": [{"series": "β-hydride elimination, as the reaction changes (crystal: Si; face: (001)-2×1; cover of the other sites: none; site: the two atoms of one dimer; other atom's group: H; top layers: with its top layer of Ge)", "what_changes": "the reaction", "here": "C₃H₇* → H* + C₃H₆(g), at the two atoms of one dimer (Ge–C₃H₇ and Ge–H)"}, {"series": "β-hydride elimination, as the top layers change (reaction: C₃H₇* → H* + C₃H₆(g); crystal: Si; face: (001)-2×1; cover of the other sites: none; site: the two atoms of one dimer; other atom's group: H)", "what_changes": "the top layers", "here": "with its top layer of Ge, at the two atoms of one dimer (Ge–C₃H₇ and Ge–H)"}, {"series": "β-hydride elimination, as the cover of the other sites changes (reaction: C₃H₇* → H* + C₃H₆(g); crystal: Si; face: (001)-2×1; other atom's group: H; top layers: with its top layer of Ge; at the two atoms of one dimer (Ge–C₃H₇ and Ge–H))", "what_changes": "the cover of the other sites", "here": "none"}], "method": {"slab": "The slab has 7 atomic layers, and was built at the bulk's r²SCAN+rVV10 lattice constants. Its lowest two layers are held, as is the underside's ending of H. The top's reconstruction and cover were chosen, and weren't tested against others. For this record DFT relaxed all but the 64 held atoms of the slab's 155 (Ge₁₆Si₉₆C₃H₄₀), in a periodic cell of 15.37 by 15.37 Å at 90° (2.36 nm²) that is 25 Å high. Any DFT that went into making the slab beforehand, as for its lattice constants, was done in our DFT code, another plane-wave PAW code.", "dft": "Plane-wave PAW DFT in VASP 6.6.1, with a cutoff of 500 eV, the single k-point (0.25, 0.25), Gaussian smearing of 0.02 eV and a dipole correction. Each gas is one molecule in a box, at the same cutoff. The PAW datasets are VASP's C_GW_new, Ge_d, H_GW and Si, whose projectors are applied in real space on slabs. Structures were converged on r²SCAN+rVV10's own forces, to 0.03 eV/Å unless a doubt says otherwise, by our optimiser, in which a learned potential only chooses the next point. Each energy is then a single point from a fresh start, with its total moment held at a whole number. Where a closed shell on a slab had orbitals that polarise easily, or a narrow gap, a start with opposed moments was tried too, and a triplet if that won, if the gap was narrow or, in r²SCAN+rVV10, if one atom had filled and empty levels close together. A molecule with a small gap was tried at other total moments. Other methods began from r²SCAN+rVV10's moments, and on a slab kept an open shell's total. The lowest state is given, and that search can miss a lower one. The values in HSE06-D3(BJ), rev-vdW-DF2 and RPBE are such single points on r²SCAN+rVV10's structures, and not those methods' own minima or saddles. RPBE has no dispersion term, so can put a state that dispersion binds, as it does a large adsorbed molecule, far too high. Short launches in RPBE start each run, seed its spins, and print the charges of r²SCAN+rVV10's orbitals, which they then hold still. Their energies and forces, of which VASP can warn, aren't used.", "search": "Paths were searched with the potential PET-MAD (PET-MAD-S 1.6, learned from r²SCAN without spin), with D3(BJ) added. From 4 choices of reacting atoms it relaxed 99 poses with the bonds half made, tried to climb from 11 of them to saddles, and drove the bonds from 10 other starts, and found 7 paths, repeats included. The choices were of these sorts: the group's β H atom goes to the Ge atom that bore the alkyl; the group's β H atom goes to a surface Ge atom that is two bonds from its site; the group's β H atom goes to a surface Ge atom that is three or more bonds from its site. 2 of the lowest paths were then tried in DFT. The record gives one that runs downhill from the gas if there is one, and otherwise the lowest, preferring those without side reactions. Each saddle has a negative curvature in DFT, and was followed down on both sides. A lower path, or another reaction altogether, may exist.", "zero_point_terms": "They are harmonic, from the vibrations of 18 atoms at and around the reacting bonds, with all the others held. Each is for r²SCAN+rVV10's own states, and needn't suit a method whose value is between others. DFT's are from central differences of 0.03 Å, which soften the turning of an X–H, so that a free H₂'s or HF's reads up to about 200i cm⁻¹. "}, "known_errors": ["Too few measurements were found to check this sort of step. Against 2 barriers to ethylene's leaving from ethyl groups on Si(001), with and without Ge, with zero-point terms added and the lowest of our mechanisms for each, r²SCAN+rVV10 was off by 0.06 eV on average (3% of their mean size), and too high in 1. On the same structures the error was 0.17 eV (9%) in HSE06-D3(BJ), 0.16 eV (8%) in rev-vdW-DF2, 0.59 eV (31%) in RPBE. Both references rest on desorption peaks with an assumed prefactor, and are uncertain by about 15%. These checks, and any counts of repeated searches, are from calculations in our DFT code, another code. On our DFT code's structures for 81 cases, VASP's barriers and energies differed from that code's by a mean 0.016 eV in r²SCAN+rVV10 (1.4% of their mean size), by 0.009 eV or less in HSE06-D3(BJ) and RPBE (under 1%), and by 0.031 eV in rev-vdW-DF2 (3%). In the 38 quickest of 64 cases that were repeated whole, r²SCAN+rVV10's values differed by a median 0.013 eV (1%). But three of those searches ended with another path or site, and had values up to fourfold, or 1.5 eV, apart.", "In 94 random steps of this kind, a second search with two to four times the tries found a path more than 0.1 eV lower, or one with no barrier, in 6, where barriers averaged 1.0 eV. Six slower ones hadn't ended, and neither search can find a mechanism that wasn't among its routes.", "In our DFT code, a finer k-mesh moved barriers and reaction energies by under 0.01 eV on average (under 1%), and by 0.17 eV at most.", "Energies are electronic ones, extrapolated to no smearing, with no zero-point, thermal or entropy terms and no spin–orbit coupling. They hold for this slab and coverage, and the slab's size wasn't varied for this case."], "doubts": ["Some of these results are doubtful; see the notes after them."], "reacting_bonds": {"site_and_mechanism": "the group's β H atom goes to a surface Ge atom that is two bonds from its site", "bonds_to_form": ["H152–Ge15"], "bonds_to_break": ["C147–H152"], "bonds_free_to_break_or_stay": ["Ge11–C147", "Ge11–C146"]}, "outcome": "One saddle was found on the path. The path's largest rise is from the surface before the step to the products apart.", "values": [{"quantity": "barrier", "definition": "The energy of the saddle less that of the surface before the step. The path itself starts 0.08 eV above the latter, and no barrier between those two was calculated.", "eV": {"r²SCAN+rVV10": 1.55, "HSE06-D3(BJ)": 1.76, "rev-vdW-DF2": 1.49, "RPBE": 1.55}, "agreement": "The slab's 3 methods with dispersion span 0.27 eV, or 17% of r²SCAN+rVV10's value.", "zero_point_term_to_add_eV": {"r²SCAN+rVV10": -0.18}}, {"quantity": "reverse barrier", "definition": "The energy of the saddle less that of the path's end.", "eV": {"r²SCAN+rVV10": 0.49, "HSE06-D3(BJ)": 0.57, "rev-vdW-DF2": 0.43, "RPBE": 0.38}, "agreement": "The slab's 3 methods with dispersion span 0.14 eV, or 29% of r²SCAN+rVV10's value.", "zero_point_term_to_add_eV": {"r²SCAN+rVV10": -0.05}}, {"quantity": "largest rise", "definition": "Each method's own largest rise from one state to a later one, between the reactants and the products, among the states that it calculated. In r²SCAN+rVV10 it's from the surface before the step to the products apart.", "eV": {"r²SCAN+rVV10": 1.87, "HSE06-D3(BJ)": 2.02, "rev-vdW-DF2": 1.94, "RPBE": 1.55}, "agreement": "The slab's 3 methods with dispersion span 0.15 eV, or 8% of r²SCAN+rVV10's value.", "zero_point_term_to_add_eV": {"r²SCAN+rVV10": -0.16}}, {"quantity": "reaction energy", "definition": "The energy of the products apart less that of the surface before the step. It's negative where the step releases energy. The surface after was relaxed from this path's end, and may not be in its lowest form.", "eV": {"r²SCAN+rVV10": 1.87, "HSE06-D3(BJ)": 2.02, "rev-vdW-DF2": 1.94, "RPBE": 1.34}, "agreement": "The slab's 3 methods with dispersion agree on the sign, and span 0.15 eV, or 8% of r²SCAN+rVV10's value. RPBE, without dispersion, has the same sign as r²SCAN+rVV10.", "zero_point_term_to_add_eV": {"r²SCAN+rVV10": -0.16}}, {"quantity": "reaction energy to the lowest product found", "definition": "The same equation's energy, to the lowest product of a separate search over sites and conformers, which a learned potential proposed and DFT relaxed. No path to that product was calculated. This case's series take this value. Its route or site, before it relaxed: the group's β H atom goes to the Ge atom that bore the alkyl. In it Ge11 is bonded to H152, Si27, Si23 and Ge12; H152 is bonded to Ge11. Its total moment in r²SCAN+rVV10 is 0.0 μB, unlike that of the surface after the step.", "eV": {"r²SCAN+rVV10": 1.55, "HSE06-D3(BJ)": 1.66, "rev-vdW-DF2": 1.44, "RPBE": 0.85}, "agreement": "The slab's 3 methods with dispersion agree on the sign, and span 0.22 eV, or 14% of r²SCAN+rVV10's value. RPBE, without dispersion, has the same sign as r²SCAN+rVV10."}, {"quantity": "reaction energy before anything leaves", "definition": "The energy of the path's end less that of the surface before the step.", "eV": {"r²SCAN+rVV10": 1.06, "HSE06-D3(BJ)": 1.19, "rev-vdW-DF2": 1.06, "RPBE": 1.17}, "agreement": "The slab's 3 methods with dispersion agree on the sign, and span 0.13 eV, or 12% of r²SCAN+rVV10's value. RPBE, without dispersion, has the same sign as r²SCAN+rVV10.", "zero_point_term_to_add_eV": {"r²SCAN+rVV10": -0.13}}, {"quantity": "desorption energy of what leaves", "definition": "The energy of the products apart less that of the path's end. It includes the surface's relaxation afterwards, and no barrier to it was searched for.", "eV": {"r²SCAN+rVV10": 0.81, "HSE06-D3(BJ)": 0.83, "rev-vdW-DF2": 0.89, "RPBE": 0.16}, "agreement": "The slab's 3 methods with dispersion agree on the sign, and span 0.08 eV, or 10% of r²SCAN+rVV10's value. RPBE, without dispersion, has the same sign as r²SCAN+rVV10.", "zero_point_term_to_add_eV": {"r²SCAN+rVV10": -0.04}}], "rate_constants": {"about": "log₁₀ of rates in s⁻¹ over one saddle at one site, by harmonic transition-state theory. Each takes its method's energies, and r²SCAN+rVV10's quantum vibrations of the atoms that the zero-point terms cover, with those under 50 cm⁻¹ raised to that. The spread is that of the methods with dispersion. It isn't the whole error, since tunnelling, other paths, anharmonic motion and the other atoms' entropy are left out. None is given where a barrier is too low for the theory, or from a molecule that the method binds by under 3kT. They haven't been checked against measurements, and aren't rates of growth or etching.", "tables": [{"of": "From the surface before the step over the saddle. The products lie above this saddle, so the whole step can be far slower.", "rates": [{"celsius": 400, "log10_per_second": {"r²SCAN+rVV10": 2.2, "HSE06-D3(BJ)": 0.6, "rev-vdW-DF2": 2.6, "RPBE": 2.2}, "spread_in_decades": 2.0}, {"celsius": 600, "log10_per_second": {"r²SCAN+rVV10": 4.7, "HSE06-D3(BJ)": 3.4, "rev-vdW-DF2": 5.0, "RPBE": 4.6}, "spread_in_decades": 1.6}, {"celsius": 800, "log10_per_second": {"r²SCAN+rVV10": 6.2, "HSE06-D3(BJ)": 5.2, "rev-vdW-DF2": 6.5, "RPBE": 6.2}, "spread_in_decades": 1.3}, {"celsius": 1000, "log10_per_second": {"r²SCAN+rVV10": 7.3, "HSE06-D3(BJ)": 6.5, "rev-vdW-DF2": 7.5, "RPBE": 7.3}, "spread_in_decades": 1.0}]}, {"of": "Backwards from the path's end over the saddle. The molecule can desorb instead, so this doesn't rank gases by how readily they react.", "rates": [{"celsius": 400, "log10_per_second": {"r²SCAN+rVV10": 9.2, "HSE06-D3(BJ)": 8.6, "rev-vdW-DF2": 9.6, "RPBE": null}, "spread_in_decades": 1.0}, {"celsius": 600, "log10_per_second": {"r²SCAN+rVV10": 9.9, "HSE06-D3(BJ)": 9.5, "rev-vdW-DF2": 10.3, "RPBE": null}, "spread_in_decades": 0.8}, {"celsius": 800, "log10_per_second": {"r²SCAN+rVV10": 10.4, "HSE06-D3(BJ)": 10.1, "rev-vdW-DF2": 10.7, "RPBE": null}, "spread_in_decades": 0.6}, {"celsius": 1000, "log10_per_second": {"r²SCAN+rVV10": 10.8, "HSE06-D3(BJ)": 10.5, "rev-vdW-DF2": 11.0, "RPBE": null}, "spread_in_decades": 0.5}]}]}, "notes": ["HSE06-D3(BJ)'s exact exchange is on VASP's coarser grid (PRECFOCK = Fast). "], "states": {"about": "All of these are r²SCAN+rVV10's, unless a key names another method. An atom's number is its place in the cell, and a bonded neighbour is any atom within about 1.3 times the sum of the covalent radii, which at a saddle can be a mere contact. Energies count from the surface before the step, with any arriving gas far away. An imaginary wavenumber is from DFT's curvature along a direction that the optimiser's model gave, so its size is roughly a lower limit. Stiff vibrations are the harmonic ones above 1300 cm⁻¹, of the atoms around the reacting bonds alone. An atom's moment is that within its Voronoi cell. A slab's gap and edges are those of the whole thin slab at its k-points, surface states and underside included, so they aren't the material's own. Those points omit Γ, so they can overstate even the slab's gap, and serve only to compare states. Where a molecule has no bound empty level, its LUMO is a state of its box. The dipole is the whole cell's, and is positive where its positive end is on top. Bader's charges are left out where their basins were doubtful, and on a slab with covalent bonds between like atoms, where their signs can mislead. Hirshfeld's are on another scale, and are usually several times smaller. ", "in_order": [{"state": "the surface before the step", "is": "a minimum", "energy_eV": 0.0, "lengths_Å": {"H152–Ge15": 4.55, "C147–H152": 1.1, "Ge11–C147": 2.91, "Ge11–C146": 1.98}, "bonded_neighbours_Å": {"Ge11": "C146 1.98, Si23 2.39, Si27 2.40, Ge12 2.49", "Ge15": "Si31 2.37, Si27 2.37, Ge16 2.50", "C146": "H154 1.10, H155 1.10, C147 1.52, Ge11 1.98", "C147": "H153 1.10, H152 1.10, C146 1.52, C148 1.52", "H152": "C147 1.10"}, "hirshfeld_charges_e": {"Ge11": 0.11, "Ge15": 0.1, "C146": -0.13, "C147": -0.07, "H152": 0.02}, "gap_eV": {"r²SCAN+rVV10": 0.9, "HSE06-D3(BJ)": 1.29}, "band_edges_from_the_vacuum_eV": {"r²SCAN+rVV10": {"highest_filled": -5.21, "lowest_empty": -4.31}, "HSE06-D3(BJ)": {"highest_filled": -5.36, "lowest_empty": -4.07}}, "dipole_e_Å": 0.11}, {"state": "the path's start", "is": "a minimum", "energy_eV": 0.08, "lengths_Å": {"H152–Ge15": 3.3, "C147–H152": 1.1, "Ge11–C147": 2.97, "Ge11–C146": 1.99}}, {"state": "the saddle", "is": "a saddle", "energy_eV": 1.55, "lengths_Å": {"H152–Ge15": 1.61, "C147–H152": 1.97, "Ge11–C147": 3.12, "Ge11–C146": 2.2}, "angles_deg": {"C147–H152–Ge15": 145}, "imaginary_wavenumber_per_cm": 464, "bonded_neighbours_Å": {"Ge11": "C146 2.20, Si27 2.36, Si23 2.40, Ge12 2.50", "Ge15": "H152 1.61, Si27 2.36, Si31 2.41, Ge16 2.56", "C146": "H154 1.09, H155 1.09, C147 1.40, Ge11 2.20", "C147": "H153 1.09, C146 1.40, C148 1.48", "H152": "Ge15 1.61"}, "hirshfeld_charges_e": {"Ge11": 0.11, "Ge15": 0.03, "C146": -0.11, "C147": 0.07, "H152": -0.06}, "gap_eV": {"r²SCAN+rVV10": 0.78, "HSE06-D3(BJ)": 1.13}, "dipole_e_Å": 0.54}, {"state": "the path's end", "is": "a minimum", "energy_eV": 1.06, "lengths_Å": {"H152–Ge15": 1.55, "C147–H152": 3.2, "Ge11–C147": 2.56, "Ge11–C146": 2.37}, "bonded_neighbours_Å": {"Ge11": "C146 2.37, Si23 2.39, Si27 2.39, Ge12 2.50", "Ge15": "H152 1.55, Si31 2.39, Si27 2.39, Ge16 2.58", "C146": "H154 1.09, H155 1.09, C147 1.37, Ge11 2.37", "C147": "H153 1.09, C146 1.37, C148 1.48", "H152": "Ge15 1.55"}, "hirshfeld_charges_e": {"Ge11": 0.12, "Ge15": 0.02, "C146": -0.06, "C147": 0.03, "H152": -0.08}, "gap_eV": {"r²SCAN+rVV10": 0.78, "HSE06-D3(BJ)": 1.13}, "dipole_e_Å": 0.45}, {"state": "the surface after the step", "is": "a minimum", "lengths_Å": {"H152–Ge15": 1.54}, "stiff_vibrations_per_cm": [2065, 2066], "bonded_neighbours_Å": {"Ge11": "Si23 2.38, Si27 2.39, Ge12 2.51", "Ge15": "H152 1.54, Si27 2.38, Si31 2.38, Ge16 2.51", "H152": "Ge15 1.54"}, "hirshfeld_charges_e": {"Ge11": 0.02, "Ge15": 0.05, "H152": -0.06}, "moments_muB": {"cell": 2.0, "Ge16": 0.58, "Ge11": 0.58}, "gap_eV": {"r²SCAN+rVV10": 0.79, "HSE06-D3(BJ)": 1.15}, "band_edges_from_the_vacuum_eV": {"r²SCAN+rVV10": {"highest_filled": -5.23, "lowest_empty": -4.43}, "HSE06-D3(BJ)": {"highest_filled": -5.34, "lowest_empty": -4.19}}, "dipole_e_Å": -0.02}, {"state": "the leaving gas", "is": "a molecule of C₃H₆", "bonded_neighbours_Å": {"C146": "H155 1.08, H154 1.09, C147 1.33", "C147": "H153 1.09, C146 1.33, C148 1.49"}, "hirshfeld_charges_e": {"C146": -0.11, "C147": -0.03}, "homo_lumo_gap_eV": {"r²SCAN+rVV10": 6.0, "HSE06-D3(BJ)": 6.59}}]}, "structures": {"about": "Positions in Å of the reacting groups and the atoms that hold them, with the vacuum along +z. The slab is periodic in its plane, so two bonded atoms may be printed a cell apart. The minima and saddles are r²SCAN+rVV10's.", "the path's start": "Ge11 8.42 7.69 15.05; Ge12 10.92 7.68 14.99; Ge15 8.69 11.57 14.63; Ge16 11.08 11.52 15.40; Si23 7.78 5.80 13.72; Si27 7.78 9.58 13.72; Si31 7.76 13.58 13.80; C146 7.47 7.67 16.80; C147 7.52 8.99 17.57; C148 8.91 9.34 18.07; H149 8.90 10.27 18.65; H150 9.31 8.55 18.70; H151 9.61 9.48 17.24; H152 7.13 9.80 16.93; H153 6.83 8.92 18.42; H154 6.44 7.39 16.56; H155 7.91 6.86 17.39", "the saddle": "Ge11 8.47 7.82 14.85; Ge12 10.97 7.71 14.96; Ge15 8.53 11.48 14.92; Ge16 11.05 11.49 15.42; Si23 7.75 5.79 13.77; Si27 7.81 9.69 13.57; Si31 7.78 13.51 13.86; C146 7.55 8.09 16.83; C147 7.63 9.36 17.43; C148 8.80 9.76 18.24; H149 8.82 10.82 18.46; H150 8.77 9.21 19.19; H151 9.74 9.48 17.75; H152 7.82 10.92 16.24; H153 6.72 9.95 17.51; H154 6.55 7.73 16.60; H155 8.22 7.35 17.26", "the path's end": "Ge11 8.51 7.68 14.80; Ge12 11.01 7.69 14.95; Ge15 8.46 11.58 15.03; Ge16 11.01 11.53 15.43; Si23 7.77 5.71 13.67; Si27 7.78 9.70 13.73; Si31 7.80 13.51 13.79; C146 7.53 7.09 16.87; C147 7.71 8.42 17.11; C148 8.87 9.00 17.82; H149 9.40 9.74 17.21; H150 8.50 9.54 18.70; H151 9.58 8.23 18.15; H152 7.70 11.54 16.38; H153 6.93 9.11 16.81; H154 6.58 6.72 16.50; H155 8.24 6.35 17.23"}, "notes_on_the_results": {"doubts": ["A further relaxation, which began with an unpaired electron on each lone dangling bond, lowered the surface after the step by 0.12 eV in r²SCAN+rVV10, and the values use that form. The way to it wasn't calculated, and any other state with two such bonds may be too high by about as much.", "The total spin changes between the path's end and the products apart. The crossing between the spin states wasn't calculated, and may lie higher or slow the step."]}, "run_times": ["relaxations with the learned potential PET-MAD and D3(BJ) (155 atoms): 79 s on 8 vCPUs (AMD EPYC).", "r²SCAN+rVV10 relaxation in VASP, with the learned potential PET-MAD choosing the steps, 9 runs (146 to 155 atoms): 812 to 4,580 s each on 32 vCPUs (AMD EPYC, Intel Xeon).", "r²SCAN+rVV10 single point in VASP, after a rough start in RPBE, 11 runs (146 to 155 atoms): 1,601 to 6,474 s each on 32 vCPUs (AMD EPYC, Intel Xeon).", "search for the step's paths with the learned potential PET-MAD and D3(BJ) (155 atoms): 1,546 s on 16 vCPUs (AMD EPYC).", "r²SCAN+rVV10 search for saddles and their ends in VASP, with the learned potential PET-MAD choosing the steps (155 atoms): 10,576 s on 32 vCPUs (AMD EPYC).", "search for the lowest product with the learned potential PET-MAD and D3(BJ) (155 atoms): 324 s on 16 vCPUs (Intel Xeon).", "r²SCAN+rVV10 relaxation of a molecule in VASP, with the learned potential PET-MAD choosing the steps (9 atoms): 147 s on 8 vCPUs (AMD EPYC).", "r²SCAN+rVV10 single point of a molecule in VASP, after a rough start in RPBE (9 atoms): 149 s on 8 vCPUs (AMD EPYC).", "rev-vdW-DF2 single point in VASP, after a rough start in RPBE, 4 runs (146 to 155 atoms): 646 to 855 s each on 16 vCPUs (AMD EPYC, Intel Xeon).", "RPBE single point in VASP, after a rough start in RPBE, 4 runs (146 to 155 atoms): 408 to 583 s each on 16 vCPUs (AMD EPYC, Intel Xeon).", "HSE06-D3(BJ) single point in VASP, after a rough start in RPBE, 5 runs (146 to 155 atoms): 1,417 to 5,181 s each on 32 vCPUs (AMD EPYC, Intel Xeon).", "rev-vdW-DF2 single point of a molecule in VASP, after a rough start in RPBE (9 atoms): 60 s on 8 vCPUs (AMD EPYC).", "RPBE single point of a molecule in VASP, after a rough start in RPBE (9 atoms): 60 s on 8 vCPUs (AMD EPYC).", "HSE06-D3(BJ) single point of a molecule in VASP, after a rough start in RPBE (9 atoms): 105 s on 8 vCPUs (AMD EPYC).", "rev-vdW-DF2 single point in VASP, after a rough start in RPBE (146 atoms): 974 s on 32 vCPUs (AMD EPYC).", "RPBE single point in VASP, after a rough start in RPBE (146 atoms): 705 s on 32 vCPUs (AMD EPYC).", "r²SCAN+rVV10 force constants by finite differences in VASP, 4 runs (146 to 155 atoms): 21,006 to 27,216 s each on 32 vCPUs (AMD EPYC, Intel Xeon).", "r²SCAN+rVV10 force constants by finite differences in VASP (9 atoms): 3,418 s on 8 vCPUs (AMD EPYC)."]}